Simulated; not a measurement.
{"formula": "CaWF5", "space_group": "P2_1/c", "property": "effective masses", "method": {"name": "r²SCAN+U without spin–orbit coupling or phonons, as the bare bands' conductivity masses, averaged over each edge's carriers at 300 K", "program": "The DFT code and BoltzTraP2 26.3.1"}, "notes": ["A carrier's mass is the harmonic mean over directions.", "The distance to the next band is the least at one k-point, among the states within 0.1 eV of the edge.", "A density-of-states mass is that of one band with both spins which would hold as many carriers.", "Spin–orbit coupling on its heavy atoms can change the masses markedly.", "The moments are held in their order, which a real crystal may have lost at 300 K. Another order, even of nearly the same energy, can halve or double a heavy mass.", "Values are capped at 50 mₑ. A heavier mass is only rough, and the interpolation's noise can make it far too light.", "These masses can depend strongly on the U, and with the same U two codes differed by a quarter in one of our tests. Real carriers in such a crystal may hop as small polarons, which are left out.", "Coordinates of k are in the reciprocal axes of the conventional cell.", "The remaining notes are on the crystal's structure and ground state.", "The gap in r²SCAN+U may be too narrow, but a U on Mo or W can also open a gap in a crystal that is really a metal.", "The magnetic orders were compared without spin–orbit coupling, which is strong on W, and can change which is lowest.", "r²SCAN+U can choose the wrong magnetic order, or give one to a crystal that really has none."], "caution": "Some of these results are doubtful; see the notes after them.", "values": {"electron_mass_mₑ": 0.63, "electron_masses_by_direction_mₑ": {"along c": 0.43, "normal to the bc plane": 0.82, "along b": 0.83}, "electron_density_of_states_mass_mₑ": 0.41, "effective_density_of_conduction_states_at_300_K_per_cm3": 6.6e+18, "conduction_bottom_at": "Γ", "distance_to_the_next_conduction_band_of_its_spin_eV": 0.5, "distance_to_the_conduction_bottom_of_the_other_spin_eV": 0.29, "hole_mass_mₑ": "over 50", "hole_masses_by_direction_mₑ": {"along b": 28, "along c": "over 50", "normal to the bc plane": "over 50"}, "hole_density_of_states_mass_mₑ": 18, "effective_density_of_valence_states_at_300_K_per_cm3": 2e+21, "valence_top_at": "near k = (0.13, 0, 0.37)", "distance_to_the_next_valence_band_of_its_spin_eV": 0.0, "distance_to_the_valence_top_of_the_other_spin_eV": "over 3"}, "structure": {"cell": {"a": 5.498, "b": 10.861, "c": 7.68, "beta": 109.31}, "sites": [["Ca", "4e", 0.0307, 0.0161, 0.2543], ["W", "4e", 0.3903, 0.246, 0.6014], ["F", "4e", 0.0935, 0.1151, 0.5524], ["F", "4e", 0.1433, 0.1048, 0.0017], ["F", "4e", 0.3061, 0.6374, 0.3529], ["F", "4e", 0.3696, 0.1734, 0.3446], ["F", "4e", 0.3743, 0.6, 0.8001]], "relaxed_in": "r²SCAN+U (U = 3 eV on W)", "starting_structure": "a calculated one from the Materials Project"}, "ground_state": {"method": "r²SCAN+U", "program": "dft", "energy_above_hull_meV_per_atom": 56, "magnetic_order": "ferromagnetic", "kind_of_order_is_decided_in_this_method": false}, "notes_on_the_results": {"notes": ["Holes, whose edge lies at a point near k = (0.13, 0, 0.37): 28.2 mₑ along b, 99 along c and 140 normal to the bc plane, with a harmonic mean of 57. Their density-of-states mass, that of one band with both spins which would hold as many carriers as all their valleys do, is 18.2 mₑ. At the edge's own wavevector, the next band of its spin lies 0.03 eV lower. Among the states within 0.1 eV of the edge, that vertical distance falls to zero. The other spin's edge lies about 3.75 eV lower.", "HSE06 puts the conduction bottom in the other spin, so the electrons' masses may differ from these.", "A check of the slopes at some points suggests that the interpolation makes the holes about 9% too heavy.", "The remaining notes are on the crystal's structure and ground state.", "Another structure of this formula, one from the Materials Project in space group C2/c, lies 7 meV per atom below the crystal.", "The lowest calculated mixture of competing phases rests on the fitted energy of W, with which that metal's compounds are usually off by 0.1 eV for each of its atoms, and seldom by over 0.3. Alloys and other metal-rich compounds of W are left out in r²SCAN+U, and one of them might lower the mixture.", "The magnetic order is undecided, since the lowest states are too close to rank with confidence.", "The gap depends on the order: in r²SCAN+U and on the same k-points, another state, with opposed spins and no net moment, has a gap that is 0.15 eV wider."], "on_the_method": {"known_error": "We have no test on magnets or on bands as narrow as its holes', whose masses depend strongly on the functional and the U, and whose real carriers often hop as small polarons."}}, "run_times": {"this_property": ["r²SCAN+U single point with band energies, 6 runs (28 atoms, 96 k-points, spin-polarised): from 16 s (bands at 1 k-point) to 83 s (bands at 139 k-points) on 16 vCPUs, summing to 5.3 min.", "BoltzTraP2, band interpolation and Boltzmann transport (28 atoms, 11 bands, 265 irreducible k-points): 5 s on 4 vCPUs (AMD EPYC).", "Together these used 85 vCPU-minutes."]}}